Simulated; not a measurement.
{"formula": "Ca2Ag3Zn2", "space_group": "C2/m", "property": "relaxed structure and formation energy", "method": {"name": "r²SCAN", "program": "dft", "known_error": "On alloys and other crystals with few anions or none in our tests, it missed measured formation enthalpies by 0.05 eV per atom and volumes by 1.5% on average. Its competing phases and elements may have used any of our builds. Put on one zero, their energies agreed within 0.13 meV per atom in nine of ten, but about one magnetic run in fifty ended in another state."}, "notes": ["A learned potential took the relaxation's first steps, and DFT finished it. No distortion of lower symmetry was looked for, except any that an order of spins or orbitals brings, so the crystal may be unstable against one.", "The hull is built from a list of measured and predicted phases of these elements, in the same method. Most of those were relaxed by a learned potential and then loosely by DFT, which in a few left the potential's cell as it was.", "In our tests the cohesive energies of 22 transition metals missed by 0.4 eV per atom on average, and a compound carries its elements' errors in proportion.", "The states at the Fermi level are averaged over about 0.1 eV.", "A label such as Ag1 counts that element's sites, in the structure's order.", "The formation energy is relative to fcc Ca, fcc Ag and hcp Zn.", "Our list of phases has no other structure of this formula, so none was compared."], "values": {"formation_energy_eV_per_atom": -0.253, "energy_above_hull_meV_per_atom": 27, "cohesive_energy_eV_per_atom": 2.5, "band_gap_eV": 0.0, "states_at_fermi_level_per_eV_per_atom": 0.4, "unenhanced_sommerfeld_coefficient_mJ_per_K2_per_mol_of_atoms": 0.95, "density_g_per_cm3": 6.04, "volume_Å3_per_atom": 20.98, "magnetic_order": "none", "dimensions_of_bonding": 3, "is_polar": false, "nearest_neighbours_Å": {"Ag–Zn": 2.69, "Ca–Zn": 3.0}, "neighbours": {"Ca": "4 Zn (1 at 3.00, 2 at 3.06 and 1 at 3.22 Å), 8 Ag at 3.16 to 3.50 Å and 1 Ca at 3.77 Å", "Ag1": "4 Zn at 2.69 Å, 2 Ag at 2.91 Å and 6 Ca (4 at 3.36 and 2 at 3.50 Å) [distorted icosahedron]", "Ag2": "3 Zn (2 at 2.70 and 1 at 2.72 Å), 4 Ag (1 at 2.91, 2 at 3.12 and 1 at 3.20 Å) and 5 Ca (2 at 3.16, 1 at 3.28 and 2 at 3.33 Å) [distorted cuboctahedron]", "Zn": "5 Ag (2 at 2.69, 2 at 2.70 and 1 at 2.72 Å) and 4 Ca (1 at 3.00, 2 at 3.06 and 1 at 3.22 Å)"}, "shortest_distances_of_other_pairs_Å": {"Zn–Zn": 3.35}, "lowest_mixture_of_other_formulas": [{"formula": "Ca2Ag3Zn", "space_group": "Cm", "share_of_atoms": 0.735, "formation_energy_eV_per_atom": -0.294, "structure_is_from": "OQMD"}, {"formula": "CaAgZn5", "space_group": "Pnma", "share_of_atoms": 0.143, "formation_energy_eV_per_atom": -0.245, "structure_is_by_analogy": true}, {"formula": "CaAg2Zn3", "space_group": "P6/mmm", "share_of_atoms": 0.122, "formation_energy_eV_per_atom": -0.238, "structure_is_from": "Alexandria"}], "energy_above_that_mixture_meV_per_atom": 27}, "structure": {"cell": {"a": 10.424, "b": 4.215, "c": 7.259, "beta": 112.92}, "sites": [["Ca", "4i", 0.3639, 0, 0.2371], ["Ag", "2a", 0, 0, 0], ["Ag", "4i", 0.1304, 0, 0.4355], ["Zn", "4i", 0.356, 0, 0.7895]], "relaxed_in": "r²SCAN", "before_relaxation": {"source": "a calculated one from the Alexandria database", "space_group": "C2/m", "cell": {"a": 10.43, "b": 4.3, "c": 7.3, "beta": 112.75}, "sites": [["Ca", "4i", 0.3623, 0, 0.2348], ["Ag", "2a", 0, 0, 0], ["Ag", "4i", 0.1258, 0, 0.4362], ["Zn", "4i", 0.3542, 0, 0.7884]]}}, "notes_on_the_results": {"notes": ["No lower state came from starting with parallel spins."]}, "run_times": {"relaxation_and_ground_state": ["The learned potential PET-MAD, first guess at the structure, which DFT may not use (7 atoms): 12 s on 4 vCPUs (AMD EPYC).", "r²SCAN single point, 4 runs (7 atoms): from 11 s (240 k-points, light settings) to 50 s (240 k-points, spin-polarised, light settings) on 4 vCPUs (AMD EPYC), summing to 1.8 min.", "r²SCAN single point (7 atoms, 672 k-points): 11 s on 16 vCPUs (AMD EPYC).", "r²SCAN relaxation (7 atoms, 288 k-points, 5 steps): 11 s on 16 vCPUs (AMD EPYC).", "r²SCAN single point with band energies (7 atoms, 288 k-points, bands at 424 k-points): 14 s on 16 vCPUs (AMD EPYC).", "Together these used 17 vCPU-minutes."]}}